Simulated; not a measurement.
{"formula": "K3LiU2S6", "space_group": "C2/m", "property": "magnetic ground state among collinear orders", "method": {"name": "r²SCAN+rVV10", "program": "dft", "known_error": "On compounds of Ce, Yb and the actinides in our tests, it told rightly whether a magnet has a net moment or is an antiferromagnet in 29 of 41, and gave moments to 30 of 43 that have no magnetic order. Its competing phases and elements may have used any of our builds. Put on one zero, their energies agreed within 0.13 meV per atom in nine of ten, but about one magnetic run in fifty ended in another state."}, "notes": ["The moments are spins alone, and a site's is that within a sphere whose radius is about 0.4 of its atom's shortest bond.", "A label such as S1 counts that element's sites, in the structure's order.", "The values with spin–orbit coupling rest on a further run, with no atom moved and the spins started along c. All the others leave it out. A small change in an actinide's spin doesn't show that the coupling matters little.", "The polarisation is averaged over about 0.1 eV.", "A partly filled 5f shell has several states in r²SCAN, and a calculation can end in one that is up to 0.1 eV per atom above the lowest, with another gap and another ranking of the magnetic orders.", "The moments on uranium are the spins alone, without the orbital moment, which opposes the spin and is usually as large or larger. The real moments on uranium, and their order, may be quite different, or they may vanish.", "The ground state's two gaps alone don't show whether spin–orbit coupling has inverted the bands.", "r²SCAN+rVV10 can give a metal moments that are too large, or that the real one lacks, and can choose the wrong order."], "caution": "Some of these results are doubtful; see the notes after them.", "values": {"magnetic_order": "ferromagnetic", "kind_of_order_is_decided_in_this_method": false, "net_moment_μB_per_formula_unit": 4.0, "magnetisation_T": 0.15, "site_moments_μB": {"U": 1.93, "S1": -0.07, "S2": -0.07}, "spin_polarisation_at_fermi_level_percent": 100, "whole_band_gap_of_the_insulating_spin_eV": 3.3, "with_spin_orbit": {"sizes_of_spin_moments_μB": {"U": 1.79}, "net_spin_moment_μB_per_formula_unit": 3.76}, "without_it_on_the_same_k_points": {"sizes_of_spin_moments_μB": {"U": 1.93}, "net_spin_moment_μB_per_formula_unit": 4.0}, "list_of_orders": [{"order": "parallel spins", "energy_meV_per_magnetic_atom": 0}, {"order": "spins opposed in none of the U–U pairs at 4.03 Å, none at 4.05 Å and all at 7.58 Å", "energy_meV_per_magnetic_atom": 0.1}, {"order": "spins opposed in half of the U–U pairs at 4.03 Å, none at 4.05 Å and none at 7.58 Å", "energy_meV_per_magnetic_atom": 22}, {"order": "spins opposed in half of the U–U pairs at 4.03 Å, none at 4.05 Å and all at 7.58 Å", "energy_meV_per_magnetic_atom": 22}, {"order": "spins opposed in all of the U–U pairs at 4.03 Å, all at 4.05 Å and none at 7.58 Å", "energy_meV_per_magnetic_atom": 105}]}, "structure": {"cell": {"a": 6.991, "b": 12.11, "c": 7.584, "beta": 107.71}, "sites": [["K", "2a", 0, 0, 0], ["K", "4g", 0, 0.341, 0], ["Li", "2d", 0, 0.5, 0.5], ["U", "4h", 0, 0.1672, 0.5], ["S", "4i", 0.2205, 0, 0.7002], ["S", "8j", 0.2423, 0.3255, 0.7045]], "relaxed_in": "r²SCAN+rVV10", "starting_structure": "a calculated one from the Alexandria database"}, "ground_state": {"method": "r²SCAN+rVV10", "program": "dft", "energy_above_hull_meV_per_atom": 1}, "notes_on_the_results": {"notes": ["By their coarse meshes of k-points, the list's energies can be several meV off.", "The magnetic order is undecided, since the lowest states are too close to rank with confidence. One of them has opposed spins and no net moment, and the values are for another.", "This is the lowest state found from 14 collinear starts. The list's distances and energies, per U, are from rougher runs with fewer k-points, on the structure relaxed from parallel spins. With the full k-points, and relaxed only where that promised a gain, the best other state lies 0.1 meV per U higher. The list leaves out further states, from +24 up.", "It is a half-metal, with its gap in the minority spin. r²SCAN puts the filled 5f levels of uranium too high and the empty ones too low, which can close a gap, and then makes its magnetic order and spin polarisation unreliable.", "The ground state's bands, in r²SCAN+rVV10, touch or overlap only slightly, and that functional can close a real gap."]}}